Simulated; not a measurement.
{"material": "amorphous Hf₆₆Al₃₄ oxide", "family": "amorphous high-κ oxides", "design": {"base": "Hf", "second": "Al", "second_percent": 34, "third": null, "third_percent": 0, "fourth": null, "fourth_percent": 0, "nitrogen": 0}, "nominal_atomic_percent": {"Al": 12.01, "Hf": 23.32, "O": 64.66}, "method": "One cell of this glass, which learned potentials quenched from the melt and DFT then relaxed. One cell's values scatter about the glass's. Springs kept the hot anions from pairing. So fast a quench leaves more disorder than a real glass has, and the composition may really crystallise or unmix. VASP then calculated the cells in r²SCAN+rVV10 at one k-point, without spin. A cell counts as relaxed if no force is over 0.15 eV/Å. A learned potential proposes how the ions follow a strain or a field, and directions in which it slides are pinned. That can leave one cell's modulus a fifth too high. The moduli are Voigt's averages, an upper bound. Neighbours are counted within 1.32 times the cation's usual distance to its three nearest anions, and their means are over the cations. The mean bond length averages each kind of bond's median. The formation energy is from the elements' crystals and molecules, whose runs had their own cutoff and k-meshes, with no correction. The electrons' responses are plain r²SCAN's. The spectrum is of independent electrons on a finer mesh, with the empty bands raised by HSE06's shift. Tauc's line is fitted where α is 30,000 to 200,000 per cm, and no gap is given where it ends well below the cells' lowest transitions. The index is at 633 nm, from ε∞ in a finite field, with that spectrum's dispersion.", "check_against_measurements": {"summary": "Against measurements on dense films and bulk glasses of oxides and oxynitrides, this method's mean error, and its root-mean-square error in a change, were: density 1% low and 5% (45 cases); Young's modulus 18% low and 21% (29 cases); index 1% high and 3% (34 cases); dielectric constant κ 3% low and 37% (76 cases); Tauc gap 13% low and 23% (31 cases, and 1 with no value). Over amorphous materials of all sorts, they were 1% high and 2% for 50 bond lengths, and 1% high and 13% for 53 coordination numbers. No formation energy or thermal conductivity was compared.", "properties": {"density": {"bar": "met", "least_change_taken_as_resolved": "12%"}, "Young's modulus": {"bar": "missed, with an error in a change of 21% (23% among films), against a bar of 11% and 64% for predicting no change", "least_change_taken_as_resolved": "26%"}, "refractive index": {"bar": "missed, with an error in a change of 4.1% among films, against a bar of 3.5% and 19% for predicting no change", "least_change_taken_as_resolved": "7%"}, "dielectric constant κ": {"bar": "missed, with an error in a change of 37% (45% among films), against a bar of 15% and 90% for predicting no change", "least_change_taken_as_resolved": "57%"}, "Tauc gap": {"bar": "missed, with an error in a change of 23%, against a bar of 9% and 39% for predicting no change", "least_change_taken_as_resolved": "26%"}, "mean bond length": {"bar": "missed, with an error in a change of 2.7% among films, against a bar of 2% and 22% for predicting no change", "least_change_taken_as_resolved": "4%"}, "mean coordination number": {"bar": "missed, with an error in a change of 13% (15% among films), against a bar of 10% and 69% for predicting no change", "least_change_taken_as_resolved": "17%"}}}, "atoms_in_the_cell": {"Al": 12, "Hf": 23, "O": 64}, "density_g_per_cm3": 7.709, "youngs_modulus_gpa": 146.721, "mean_coordination": 5.857, "mean_bond_length_angstrom": 2.037, "formation_energy_ev_per_atom": -3.559, "static_dielectric_constant": 16.476, "refractive_index": 1.975, "tauc_gap_ev": 5.761, "bulk_modulus_gpa": 110.802, "shear_modulus_gpa": 57.344, "electronic_dielectric_constant": 3.802, "hse06_gap_between_levels_at_gamma_ev": 5.374, "failures": [], "structure_from_the_learned_potential": {"cubic_cell_side_angstrom": 10.576, "positions_angstrom": {"Al": [[1.815, 10.161, 8.189], [5.958, 8.235, 2.192], [10.408, 1.749, 6.841], [2.377, 5.485, 4.139], [4.372, 7.666, 8.942], [2.868, 1.326, 5.422], [5.951, 2.726, 9.656], [9.771, 9.387, 6.516], [3.545, 1.707, 8.038], [4.592, 6.16, 6.144], [10.524, 0.115, 1.662], [6.819, 5.327, 8.112]], "Hf": [[7.847, 0.441, 0.636], [0.824, 1.937, 10.003], [4.574, 9.177, 5.622], [5.84, 2.988, 6.235], [1.35, 8.403, 0.232], [4.336, 10.516, 0.126], [10.043, 5.683, 9.461], [3.588, 2.698, 1.861], [8.784, 4.38, 6.079], [3.102, 5.918, 1.364], [5.717, 4.684, 3.354], [8.759, 3.561, 1.047], [5.882, 0.657, 3.388], [0.718, 7.976, 3.848], [6.889, 8.966, 8.276], [8.605, 0.927, 4.382], [8.776, 7.562, 1.292], [1.788, 3.945, 6.951], [6.09, 5.804, 0.431], [2.972, 10.014, 3.036], [0.664, 2.788, 3.707], [7.795, 7.839, 4.948], [1.842, 7.201, 7.165]], "O": [[6.918, 4.305, 4.842], [1.236, 1.932, 5.821], [3.904, 7.739, 7.097], [2.413, 4.297, 2.649], [4.218, 6.543, 10.271], [6.186, 10.038, 1.419], [3.63, 2.715, 6.343], [6.158, 7.005, 8.569], [1.351, 4.28, 4.953], [2.372, 8.433, 9.01], [7.287, 9.915, 4.273], [8.588, 5.599, 8.059], [7.62, 1.464, 2.566], [3.049, 5.504, 6.935], [2.347, 6.887, 2.958], [10.033, 3.728, 2.472], [9.753, 8.863, 4.817], [0.819, 5.74, 7.964], [7.464, 7.594, 2.983], [10.316, 0.932, 3.267], [1.097, 9.403, 2.367], [4.335, 0.477, 4.779], [5.584, 4.991, 6.92], [6.805, 7.68, 0.602], [1.415, 6.755, 5.291], [7.441, 2.308, 10.47], [9.085, 9.6, 1.495], [8.349, 8.488, 6.968], [4.203, 0.725, 2.087], [5.11, 6.567, 2.195], [7.795, 10.221, 9.427], [10.284, 3.762, 10.137], [10.326, 3.477, 7.266], [9.451, 2.781, 4.94], [2.372, 1.495, 3.623], [4.736, 1.988, 0.128], [1.537, 6.336, 0.234], [5.074, 9.218, 9.39], [3.229, 9.092, 1.079], [5.814, 7.444, 5.453], [4.126, 5.439, 4.561], [8.811, 6.19, 5.29], [9.322, 0.488, 6.302], [2.262, 2.894, 8.632], [6.216, 4.456, 9.522], [3.003, 0.238, 6.943], [0.766, 10.329, 0.029], [8.536, 5.624, 0.333], [5.03, 2.807, 3.386], [0.492, 0.871, 8.255], [2.929, 0.542, 9.359], [9.71, 1.508, 0.718], [6.772, 1.647, 5.101], [5.295, 2.091, 8.136], [5.869, 9.858, 6.886], [10.189, 7.06, 2.536], [4.882, 9.102, 3.423], [7.008, 4.493, 1.834], [2.492, 9.13, 4.753], [1.86, 2.062, 1.079], [4.482, 4.397, 1.171], [10.045, 7.679, 10.177], [0.742, 8.997, 7.208], [7.473, 3.452, 7.282]]}}, "structure_relaxed_by_dft": {"cubic_cell_side_angstrom": 10.551, "positions_angstrom": {"Al": [[1.803, 10.133, 8.19], [5.937, 8.217, 2.183], [10.37, 1.756, 6.822], [2.349, 5.489, 4.136], [4.331, 7.648, 8.92], [2.863, 1.317, 5.417], [5.947, 2.696, 9.628], [9.733, 9.368, 6.52], [3.54, 1.698, 8.027], [4.579, 6.14, 6.126], [10.52, 0.129, 1.647], [6.82, 5.259, 8.078]], "Hf": [[7.846, 0.437, 0.64], [0.83, 1.938, 9.975], [4.568, 9.156, 5.613], [5.821, 2.973, 6.212], [1.326, 8.374, 0.253], [4.34, 10.482, 0.135], [10.031, 5.67, 9.442], [3.584, 2.685, 1.873], [8.773, 4.384, 6.044], [3.072, 5.891, 1.358], [5.713, 4.702, 3.336], [8.727, 3.557, 1.039], [5.882, 0.669, 3.387], [0.7, 7.979, 3.846], [6.871, 8.913, 8.282], [8.611, 0.915, 4.37], [8.744, 7.542, 1.278], [1.775, 3.941, 6.951], [6.048, 5.804, 0.385], [2.974, 9.99, 3.03], [0.678, 2.794, 3.694], [7.768, 7.836, 4.935], [1.841, 7.192, 7.154]], "O": [[6.917, 4.308, 4.821], [1.233, 1.928, 5.805], [3.903, 7.723, 7.078], [2.377, 4.276, 2.662], [4.17, 6.52, 10.24], [6.178, 10.013, 1.417], [3.626, 2.71, 6.331], [6.139, 6.942, 8.585], [1.317, 4.297, 4.963], [2.374, 8.403, 8.996], [7.256, 9.885, 4.271], [8.577, 5.589, 8.025], [7.618, 1.467, 2.553], [3.044, 5.501, 6.924], [2.319, 6.881, 2.934], [9.991, 3.722, 2.472], [9.717, 8.893, 4.801], [0.818, 5.718, 7.93], [7.442, 7.564, 2.97], [10.32, 0.936, 3.25], [1.099, 9.388, 2.35], [4.331, 0.477, 4.772], [5.565, 4.964, 6.893], [6.784, 7.679, 0.586], [1.415, 6.757, 5.27], [7.441, 2.295, 10.433], [9.085, 9.578, 1.494], [8.319, 8.451, 6.953], [4.207, 0.722, 2.09], [5.088, 6.558, 2.172], [7.783, 10.184, 9.407], [10.271, 3.753, 10.12], [10.294, 3.472, 7.26], [9.443, 2.759, 4.94], [2.39, 1.511, 3.624], [4.734, 1.983, 0.138], [1.502, 6.296, 0.215], [5.061, 9.184, 9.371], [3.232, 9.063, 1.078], [5.799, 7.41, 5.434], [4.099, 5.436, 4.542], [8.818, 6.199, 5.249], [9.285, 0.49, 6.306], [2.277, 2.895, 8.632], [6.188, 4.418, 9.494], [2.994, 0.231, 6.936], [0.77, 10.291, 0.0], [8.519, 5.614, 0.324], [5.019, 2.82, 3.391], [0.5, 0.883, 8.232], [2.923, 0.539, 9.351], [9.695, 1.503, 0.708], [6.778, 1.656, 5.07], [5.293, 2.057, 8.114], [5.863, 9.82, 6.885], [10.171, 7.053, 2.516], [4.87, 9.077, 3.415], [6.979, 4.493, 1.806], [2.478, 9.116, 4.748], [1.852, 2.022, 1.1], [4.458, 4.39, 1.175], [10.012, 7.672, 10.139], [0.729, 8.976, 7.205], [7.455, 3.458, 7.266]]}}, "run_times": ["melt and quench on the learned potential PET-MAD-S 1.6 (with VASP's single points, to correct its pressure), 4 runs (99 to 102 atoms): 4,451 to 7,224 s each on 4 vCPUs (AMD EPYC).", "r²SCAN+rVV10 relaxation in VASP, 6 runs (99 to 102 atoms): 255 to 1,175 s each on 16 vCPUs (AMD EPYC, Intel Xeon).", "r²SCAN response to a field in VASP, 4 runs (99 to 102 atoms): 770 to 1,406 s each on 16 vCPUs (AMD EPYC, Intel Xeon).", "r²SCAN+rVV10 force constants in VASP, 4 runs (99 to 102 atoms): 452 to 2,033 s each on 16 vCPUs (AMD EPYC, Intel Xeon).", "r²SCAN+rVV10 elastic constants in VASP, 6 runs (99 to 102 atoms): 794 to 1,374 s each on 16 vCPUs (AMD EPYC, Intel Xeon).", "HSE06 levels in VASP, 4 runs (99 to 102 atoms): 138 to 208 s each on 16 vCPUs (AMD EPYC, Intel Xeon).", "r²SCAN optical spectrum in VASP, 4 runs (99 to 102 atoms): 294 to 769 s each on 16 vCPUs (AMD EPYC).", "melt and quench on the learned potential PET-MAD-S 1.6, 2 runs (99 atoms): 3,518 to 3,731 s each on 4 vCPUs (Intel Xeon)."]}